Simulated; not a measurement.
{"formula": "BaCaCu2As2", "space_group": "P-3m1", "property": "band gap", "method": {"name": "HSE06, without phonons or spin–orbit coupling, but for the values that name the coupling", "program": "dft", "known_error": "In our tests on 80 compounds of Cu or Ag, HSE06 missed the measured gap by 0.35 eV on average, and was usually too narrow."}, "notes": ["The change that spin–orbit coupling makes to the gap is from HSE06 made self-consistent with it."], "caution": "The crystal's structure or ground state is in some doubt; see the notes after the results.", "values": {"band_gap_eV": 0.12, "gap_type": "indirect", "valence_top_at": "Γ", "conduction_bottom_at": "L", "least_direct_gap_eV": 0.76, "least_direct_gap_at": "Γ", "band_gap_with_spin_orbit_eV": 0.06, "least_direct_gap_with_spin_orbit_eV": 0.7}, "structure": {"cell": {"a": 4.246, "c": 8.566}, "sites": [["Ba", "1a", 0, 0, 0], ["Ca", "1b", 0, 0, 0.5], ["Cu", "2d", "1/3", "2/3", 0.2794], ["As", "2d", "1/3", "2/3", 0.7269]], "relaxed_in": "r²SCAN", "starting_structure": "a calculated one from the Open Quantum Materials Database"}, "ground_state": {"method": "r²SCAN", "program": "dft", "energy_above_hull_meV_per_atom": 3, "band_gap_eV": 0.0, "magnetic_order": "none"}, "notes_on_the_results": {"notes": ["The remaining notes are on the crystal's structure and ground state.", "The ground state's bands, in r²SCAN, touch or overlap only slightly, and that functional can close a real gap."]}, "run_times": {"this_property": ["HSE06 single point with band energies, 2 runs (6 atoms, 196 k-points): 33 s (bands at 4 k-points) and 78 s (bands at 3 k-points) on 16 vCPUs (AMD EPYC).", "r²SCAN+SOC single point with band energies (6 atoms, 243 k-points, with a search for the band edges over many further k-points): 10 s on 16 vCPUs (AMD EPYC).", "HSE06+SOC single point with band energies, 2 runs (6 atoms, 196 k-points): 2.6 min (bands at 1 k-point) and 4.5 min (bands at 4 k-points) on 16 vCPUs (AMD EPYC).", "Together these used 2.4 vCPU-hours."]}}